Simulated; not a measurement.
{"formula": "HfZrFe10", "space_group": "Pmmm", "property": "plasma frequency and Fermi velocity", "method": {"name": "r²SCAN", "program": "The DFT code and BoltzTraP2 26.3.1", "known_error": "In our tests on 28 metals, its plasma frequencies missed the measured ones by 13% in the median and were mostly too high, most of all in the magnets Fe and FeSn, at 1.7 and 2.6 times the measured."}, "notes": ["BoltzTraP2 interpolated the bands from 3808 irreducible k-points. The sums over the Fermi surface are at 300 K, without spin–orbit coupling. The plasma frequency is Drude's, unscreened. All electrons are taken to have one mean free path λ, which isn't calculated. Correlations that make electrons heavier are left out.", "These are the figures of the magnetic order that is given, and can change much with that order.", "The remaining notes are on the crystal's structure and ground state.", "r²SCAN puts the magnetic metals Cr, Fe and Co too low in energy beside many of their compounds, so one that has been made can seem unstable, most of all where that element is among its competing phases.", "r²SCAN can give a metal moments that are too large, or that the real one lacks, and can choose the wrong order."], "values": {"plasma_frequency_eV": 4.25, "rms_fermi_velocity_1e5_m_per_s": 4.5, "resistivity_times_mean_free_path_1e-16_ohm_m2": 13.5, "lowest_plasma_frequency_eV": 3.89, "highest_plasma_frequency_eV": 4.73, "resistivity_times_mean_free_path_along_best_axis_1e-16_ohm_m2": 10.5, "resistivity_times_mean_free_path_along_worst_axis_1e-16_ohm_m2": 16.1, "spin_polarisation_of_current_percent": 26}, "structure": {"cell": {"a": 3.981, "b": 4.893, "c": 8.479}, "sites": [["Hf", "1a", 0, 0, 0], ["Zr", "1g", 0, 0.5, 0.5], ["Fe", "1d", 0.5, 0, 0.5], ["Fe", "1f", 0.5, 0.5, 0], ["Fe", "2q", 0, 0, 0.332], ["Fe", "2r", 0, 0.5, 0.1654], ["Fe", "4v", 0.5, 0.2491, 0.2483]], "relaxed_in": "r²SCAN", "starting_structure": "a calculated one from the Alexandria database"}, "ground_state": {"method": "r²SCAN", "program": "dft", "energy_above_hull_meV_per_atom": 101, "magnetic_order": "ferrimagnetic"}, "notes_on_the_results": {"notes": ["The plasma frequency is 4.73 eV along a, 4.07 along b and 3.89 along c, with a root mean square of 4.25.", "The resistivity times λ is 10.5 × 10⁻¹⁶ Ω m² along a, 15.2 along b and 16.1 along c, with a harmonic mean of 13.5.", "The mean plasma frequency is 3.38 eV for the majority spin and 2.58 eV for the minority spin, which add in squares. In these sums the two spins have 0.17 and 0.30 states per eV and atom, with root-mean-square velocities of 5.92 and 3.42 × 10⁵ m/s. With one relaxation time, the current's spin polarisation is 26%, in favour of the majority spin."]}, "run_times": {"this_property": ["r²SCAN single point with band energies, 23 runs (12 atoms, 504 k-points, spin-polarised): from 29 s (bands at 92 k-points) to 79 s (bands at 320 k-points) on 16 vCPUs (Intel Xeon), summing to 19 min.", "BoltzTraP2, band interpolation and Boltzmann transport, 4 runs (12 atoms): from 7 s (17 bands, 92 irreducible k-points) to 15 s (18 bands, 1,428 irreducible k-points) on 4 vCPUs (AMD EPYC), summing to 39 s.", "BoltzTraP2, band interpolation and Boltzmann transport (12 atoms, 17 bands, 3,808 irreducible k-points): 50 s on 32 vCPUs (Intel Xeon).", "Together these used 5.6 vCPU-hours."]}}